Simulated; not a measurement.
{"formula": "CuPd2F11", "space_group": "Ibam", "property": "band gap", "method": {"name": "HSE06, without phonons or spin–orbit coupling", "program": "dft", "known_error": "In our tests HSE06 and r²SCAN disagreed on which magnets are half-metals, as on Co₂MnSi and Co₂FeSi, and we have no test of one spin's gap against measurement."}, "notes": ["HSE06 exaggerates a metal's splitting of the spins, and can make a half-metal of one that really has no such gap, or no moments.", "The calculation keeps the crystal's symmetry, so it could miss a gap that needs orbitals or charges to order, or atoms to pair.", "Spin–orbit coupling, which is left out, can open a gap in a partly filled 4d or 5d shell.", "The remaining notes are on the crystal's structure and ground state.", "Without a U, r²SCAN+rVV10 can turn an insulating oxide or halide with moments into a metal.", "r²SCAN+rVV10 can give a metal moments that are too large, or that the real one lacks, and can choose the wrong order."], "structure": {"cell": {"a": 7.634, "b": 10.672, "c": 10.271}, "sites": [["Cu", "4a", 0, 0, 0.25], ["Pd", "8j", 0.2276, 0.4104, 0], ["F", "4d", 0.5, 0, 0], ["F", "8j", 0.0614, 0.8274, 0], ["F", "16k", 0.1459, 0.3102, 0.1335], ["F", "16k", 0.178, 0.0261, 0.1309]], "relaxed_in": "r²SCAN+rVV10", "starting_structure": "a calculated one from the Alexandria database"}, "values": {"band_gap_eV": 0.0, "gap_of_one_spin_eV": 3.74, "sizes_of_the_largest_moments_within_atomic_spheres_μB": {"Cu": 0.78, "Pd": 0.16, "F": 0.12}}, "ground_state": {"method": "r²SCAN+rVV10", "program": "dft", "energy_above_hull_meV_per_atom": 137, "band_gap_eV": 0.0, "magnetic_order": "ferrimagnetic"}, "notes_on_the_results": {"notes": ["It is a half-metal in HSE06: the spin of the negative moments has a gap of 3.74 eV, with the Fermi level about 0.8 eV above the gap's lower edge.", "In r²SCAN+rVV10 it is a half-metal too.", "The remaining notes are on the crystal's structure and ground state.", "The ground state's Fermi level lies about 0.1 eV below a gap of about 1.2 eV, with 2 holes between them for every 28 atoms."]}, "run_times": {"this_property": ["HSE06 single point with band energies, 2 runs (28 atoms, 45 k-points, bands at 15 k-points, spin-polarised): 1.9 to 2.2 min each on 32 vCPUs (AMD EPYC).", "PBEsol+U single point, 2 runs (28 atoms, 2×2×2 k-mesh, spin-polarised): 17 to 19 s each on 4 vCPUs (AMD EPYC).", "PBEsol+U search for the lowest filling of the orbitals (28 atoms, 2×2×2 k-mesh, spin-polarised, light settings): 5.5 min on 4 vCPUs (AMD EPYC).", "Together these used 2.6 vCPU-hours."]}}